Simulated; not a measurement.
{"formula": "Sr5Ta5O17", "space_group": "Pnnm", "property": "surface energy and work function", "of": {"face": "(1 1 0)", "terminations": ["O (out of SrO), with O at 0.16 Å, O at 1.37 Å, O at 1.59 Å, Ta2O2 at 1.76 Å and 2 Sr at 2.25 Å beneath it as cut", "O, with O at 0.18 Å, SrO at 0.92 Å, O at 1.05 Å, Sr at 1.16 Å, O at 1.32 Å, TaO at 1.58 Å, TaO2 at 1.69 Å, Sr (out of SrO) at 2.07 Å and Sr at 2.17 Å beneath it as cut"]}, "method": {"name": "r²SCAN on a slab", "program": "dft", "known_error": "In our r²SCAN tests, work functions were 0.2 eV too low on average and up to 0.7 (37 faces of 16 crystals), and five elements' mean surface energies within 21% of measurement; compounds' are untested."}, "notes": ["The surface stress is rough: in our test on one face of a metal, it went from 0.8 to 1.9 N/m with the mesh and the thickness.", "The cut isn't flat, but goes round some atoms.", "The slab's two sides differ, so its energy and stress are their means, and any pair of numbers is in the order of the terminations.", "The slab is bare and stoichiometric. A learned potential (PET-OMat) chose its cut and starting positions, from which r²SCAN relaxed it, with its middle held. A reconstruction may have been missed, and no other thickness was tried.", "The values leave out spin–orbit coupling."], "caution": "Some of these results are doubtful; see the notes after them.", "values": {"mean_surface_energy_J_per_m2": 1.46, "work_function_eV": [4.69, 3.18], "mean_tensile_surface_stress_averaged_over_directions_N_per_m": 2.0, "outer_atoms_move_out_from_slab_middle_A": [{"O": -0.04}, {"O": -0.18}]}, "structure": {"cell": {"a": 5.676, "b": 32.953, "c": 3.99}, "sites": [["Sr", "2a", 0, 0, 0], ["Sr", "4g", 0.0194, 0.2194, 0], ["Sr", "4g", 0.4913, 0.0901, 0], ["Ta", "2c", 0, 0.5, 0], ["Ta", "4g", 0.0073, 0.3245, 0], ["Ta", "4g", 0.5013, 0.5887, 0], ["O", "2d", 0, 0.5, 0.5], ["O", "4g", -0.003, 0.0835, 0], ["O", "4g", 0.2221, 0.716, 0], ["O", "4g", 0.2208, 0.3779, 0], ["O", "4g", 0.2363, 0.5451, 0], ["O", "4g", 0.2545, 0.6277, 0], ["O", "4g", 0.2576, 0.2883, 0], ["O", "4g", 0.2725, 0.4612, 0], ["O", "4g", 0.5001, 0.8321, 0]], "relaxed_in": "r²SCAN", "starting_structure": "a guess, made by putting other elements into another crystal's structure, and relaxing or resizing it with learned potentials", "slab": {"atoms": 108, "thickness_A": 11.2, "surface_cell": {"a": 3.99, "b": 33.44, "gamma": 90.0}}}, "ground_state": {"method": "r²SCAN", "program": "dft", "energy_above_hull_meV_per_atom": 8, "magnetic_order": "none"}, "notes_on_the_results": {"notes": ["Relaxing moves O atoms by up to 1.2 Å, so the values are of a face that has rearranged, and may no longer end as it was cut.", "The cut breaks 22.5 Sr–O (2.48 to 2.90 Å) and 6.0 Ta–O (2.08 to 2.17 Å) bonds per nm², besides 1.5 Sr–O (3.21 Å) contacts, for the two new faces together.", "Another cut of this face gives 1.46 J/m², as the mean of its two sides.", "The remaining notes are on the crystal's structure and ground state.", "The ground state's Fermi level lies about 0.4 eV above a gap of about 3.3 eV, with 2 electrons between them for every 54 atoms. A functional without exact exchange, or a high symmetry, can spread out a carrier that the real crystal traps."]}, "run_times": {"this_property": ["The learned potential PET-OMat, first guess at the structure, which DFT may not use (54 atoms): 16 s on 4 vCPUs (AMD EPYC).", "The learned potential PET-OMat, screening and relaxations of candidate slabs, 4 runs: from 3.1 min (at most 112 atoms, 1 face) to 12 min (at most 200 atoms, 5 faces) on 16 vCPUs (AMD EPYC), summing to 25 min.", "r²SCAN relaxation in a fixed cell, 4 runs (cell with vacuum): from 3.1 min (54 atoms, 70 k-points, 9 steps) to 24 min (108 atoms, 20 k-points, 8 steps) on 16 vCPUs (Intel Xeon), summing to 62 min.", "r²SCAN single point, 7 runs: from 72 s (54 atoms, 280 k-points) to 11 min (108 atoms, 28 k-points, cell with vacuum) on 16 vCPUs, summing to 36 min.", "Together these used 33 vCPU-hours.", "These runs were for 4 cuts of its faces together."]}}